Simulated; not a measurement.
{"material": "amorphous Nb₅₁Bi₄₀Hf₉ oxide", "family": "optical oxide films and glasses", "design": {"base": "Nb", "second": "Hf", "second_percent": 9, "third": "Bi", "third_percent": 40, "fourth": null, "fourth_percent": 0}, "nominal_atomic_percent": {"Bi": 13.09, "Hf": 2.95, "Nb": 16.69, "O": 67.27}, "method": "One cell of this glass, which learned potentials quenched from the melt and DFT then relaxed. One cell's values scatter about the glass's. Springs kept the hot anions from pairing. So fast a quench leaves more disorder than a real glass has, and the composition may really crystallise or unmix. VASP then calculated the cells in r²SCAN+rVV10 at one k-point, without spin. A cell counts as relaxed if no force is over 0.15 eV/Å. A learned potential proposes how the ions follow a strain or a field, and directions in which it slides are pinned. That can leave one cell's modulus a fifth too high. The moduli are Voigt's averages, an upper bound. Neighbours are counted within 1.32 times the cation's usual distance to its three nearest anions, and their means are over the cations. The mean bond length averages each kind of bond's median. The formation energy is from the elements' crystals and molecules, whose runs had their own cutoff and k-meshes, with no correction. The electrons' responses are plain r²SCAN's. The spectrum is of independent electrons on a finer mesh, with the empty bands raised by HSE06's shift. Tauc's line is fitted where α is 30,000 to 200,000 per cm, and no gap is given where it ends well below the cells' lowest transitions. The index is at 633 nm, from ε∞ in a finite field, with that spectrum's dispersion.", "check_against_measurements": {"summary": "Against measurements on dense films and bulk glasses of oxides and oxynitrides, this method's mean error, and its root-mean-square error in a change, were: density 1% low and 5% (45 cases); Young's modulus 18% low and 21% (29 cases); index 1% high and 3% (34 cases); dielectric constant κ 3% low and 37% (76 cases); Tauc gap 13% low and 23% (31 cases, and 1 with no value). Over amorphous materials of all sorts, they were 1% high and 2% for 50 bond lengths, and 1% high and 13% for 53 coordination numbers. No formation energy or thermal conductivity was compared.", "properties": {"density": {"bar": "met", "least_change_taken_as_resolved": "12%"}, "Young's modulus": {"bar": "missed, with an error in a change of 21% (23% among films), against a bar of 11% and 64% for predicting no change", "least_change_taken_as_resolved": "26%"}, "refractive index": {"bar": "missed, with an error in a change of 4.1% among films, against a bar of 3.5% and 19% for predicting no change", "least_change_taken_as_resolved": "7%"}, "dielectric constant κ": {"bar": "missed, with an error in a change of 37% (45% among films), against a bar of 15% and 90% for predicting no change", "least_change_taken_as_resolved": "57%"}, "Tauc gap": {"bar": "missed, with an error in a change of 23%, against a bar of 9% and 39% for predicting no change", "least_change_taken_as_resolved": "26%"}, "mean bond length": {"bar": "missed, with an error in a change of 2.7% among films, against a bar of 2% and 22% for predicting no change", "least_change_taken_as_resolved": "4%"}, "mean coordination number": {"bar": "missed, with an error in a change of 13% (15% among films), against a bar of 10% and 69% for predicting no change", "least_change_taken_as_resolved": "17%"}}}, "atoms_in_the_cell": {"Bi": 13, "Hf": 3, "Nb": 17, "O": 68}, "density_g_per_cm3": 6.3, "youngs_modulus_gpa": 67.618, "mean_coordination": 5.606, "mean_bond_length_angstrom": 2.116, "formation_energy_ev_per_atom": -2.45, "bulk_modulus_gpa": 58.21, "shear_modulus_gpa": 25.88, "electronic_dielectric_constant": 4.624, "hse06_gap_between_levels_at_gamma_ev": 4.085, "failures": [], "structure_from_the_learned_potential": {"cubic_cell_side_angstrom": 11.666, "positions_angstrom": {"Bi": [[3.257, 10.548, 9.424], [9.809, 11.088, 10.394], [3.436, 5.412, 1.086], [7.552, 2.43, 0.895], [8.072, 0.167, 4.016], [10.169, 7.112, 5.11], [0.615, 7.166, 8.342], [7.341, 6.036, 0.23], [8.734, 6.607, 8.417], [11.046, 4.997, 2.295], [3.409, 4.952, 6.618], [6.532, 7.784, 5.739], [4.922, 8.662, 1.102]], "Hf": [[1.992, 9.193, 6.159], [9.359, 1.622, 7.139], [4.382, 10.372, 4.117]], "Nb": [[10.241, 10.286, 7.315], [3.967, 2.722, 10.322], [7.97, 8.445, 2.706], [7.338, 4.353, 6.198], [11.573, 0.302, 4.767], [6.135, 4.992, 3.434], [6.732, 9.052, 9.562], [0.897, 1.444, 8.78], [10.634, 10.979, 1.906], [11.623, 4.231, 9.941], [6.364, 11.593, 7.02], [3.322, 1.261, 5.677], [11.285, 4.028, 6.185], [2.43, 11.416, 0.833], [2.254, 7.13, 3.77], [11.156, 2.309, 0.805], [6.671, 3.296, 9.094]], "O": [[10.842, 4.829, 4.516], [7.378, 3.822, 4.378], [10.181, 0.782, 3.45], [9.875, 11.617, 5.8], [9.534, 3.285, 0.98], [7.606, 1.17, 6.124], [3.172, 10.78, 5.825], [9.821, 0.765, 0.874], [8.963, 10.154, 2.475], [10.111, 8.544, 6.725], [2.119, 7.162, 6.95], [3.403, 7.463, 2.241], [6.704, 6.736, 3.239], [5.875, 9.461, 3.084], [11.045, 2.119, 5.804], [0.204, 3.016, 2.388], [1.396, 0.048, 9.871], [5.64, 1.818, 9.927], [3.384, 8.623, 4.656], [4.196, 3.546, 0.245], [4.659, 4.01, 9.179], [2.996, 5.814, 4.734], [11.366, 2.165, 10.53], [0.282, 4.179, 0.175], [1.297, 5.43, 9.349], [2.578, 9.901, 11.437], [7.937, 10.037, 10.556], [3.678, 3.045, 5.667], [4.807, 0.87, 7.078], [1.176, 6.079, 2.598], [4.418, 4.693, 2.802], [1.394, 4.214, 6.317], [2.046, 1.208, 7.391], [3.318, 10.778, 2.355], [5.227, 6.468, 0.481], [7.271, 1.483, 2.698], [0.849, 8.033, 4.733], [10.685, 9.685, 9.048], [11.374, 3.217, 8.224], [6.013, 10.431, 5.637], [6.95, 4.285, 1.817], [10.144, 5.253, 9.905], [8.544, 11.037, 7.791], [0.686, 0.537, 1.185], [5.964, 10.552, 8.533], [8.139, 8.646, 4.656], [0.186, 10.608, 3.349], [5.73, 5.413, 5.453], [10.787, 9.976, 0.372], [9.317, 7.284, 2.503], [7.195, 8.263, 7.775], [5.074, 8.926, 10.342], [7.108, 4.172, 10.686], [6.219, 3.223, 7.114], [3.468, 0.904, 11.571], [1.602, 1.092, 4.69], [0.349, 10.507, 6.138], [10.945, 5.909, 6.955], [4.462, 0.726, 4.306], [2.143, 2.748, 9.701], [7.098, 8.299, 1.018], [10.858, 0.585, 8.178], [8.191, 6.299, 6.036], [2.117, 9.367, 8.195], [7.342, 5.069, 8.189], [7.428, 7.247, 10.078], [9.13, 3.635, 6.581], [8.169, 2.175, 8.755]]}}, "structure_relaxed_by_dft": {"cubic_cell_side_angstrom": 11.598, "positions_angstrom": {"Bi": [[3.292, 10.48, 9.379], [9.712, 11.065, 10.332], [3.35, 5.419, 1.037], [7.493, 2.384, 0.874], [8.004, 0.152, 4.013], [10.081, 7.08, 5.038], [0.611, 7.167, 8.331], [7.335, 5.986, 0.247], [8.717, 6.562, 8.343], [10.95, 4.987, 2.256], [3.425, 4.997, 6.623], [6.483, 7.757, 5.672], [4.888, 8.612, 1.049]], "Hf": [[1.991, 9.151, 6.109], [9.318, 1.634, 7.104], [4.388, 10.323, 4.089]], "Nb": [[10.175, 10.218, 7.277], [3.928, 2.685, 10.275], [7.914, 8.41, 2.673], [7.285, 4.312, 6.14], [11.513, 0.33, 4.745], [6.045, 4.948, 3.396], [6.679, 8.97, 9.498], [0.894, 1.415, 8.742], [10.578, 10.898, 1.894], [11.561, 4.211, 9.883], [6.345, 11.547, 7.01], [3.335, 1.278, 5.651], [11.241, 4.035, 6.162], [2.414, 11.345, 0.822], [2.242, 7.094, 3.733], [11.091, 2.282, 0.824], [6.614, 3.278, 9.039]], "O": [[10.808, 4.808, 4.483], [7.306, 3.78, 4.326], [10.124, 0.784, 3.414], [9.81, 11.555, 5.768], [9.464, 3.273, 1.027], [7.572, 1.189, 6.075], [3.182, 10.724, 5.783], [9.734, 0.746, 0.852], [8.894, 10.096, 2.452], [10.08, 8.463, 6.709], [2.107, 7.113, 6.901], [3.378, 7.434, 2.184], [6.642, 6.691, 3.203], [5.912, 9.394, 3.102], [11.005, 2.106, 5.77], [0.228, 3.009, 2.385], [1.385, 0.036, 9.859], [5.608, 1.787, 9.887], [3.388, 8.569, 4.618], [4.166, 3.52, 0.249], [4.633, 3.98, 9.12], [2.978, 5.782, 4.704], [11.292, 2.152, 10.486], [0.276, 4.167, 0.188], [1.312, 5.41, 9.324], [2.585, 9.81, 11.395], [7.859, 9.972, 10.5], [3.664, 3.061, 5.67], [4.777, 0.878, 7.072], [1.187, 6.045, 2.53], [4.325, 4.676, 2.769], [1.414, 4.207, 6.341], [2.051, 1.164, 7.361], [3.317, 10.733, 2.344], [5.199, 6.443, 0.454], [7.155, 1.456, 2.689], [0.844, 8.005, 4.692], [10.632, 9.627, 9.004], [11.276, 3.172, 8.184], [6.01, 10.375, 5.622], [6.864, 4.251, 1.786], [10.091, 5.254, 9.841], [8.463, 10.947, 7.752], [0.668, 0.541, 1.181], [5.898, 10.489, 8.5], [8.165, 8.583, 4.644], [0.194, 10.533, 3.328], [5.679, 5.391, 5.43], [10.722, 9.901, 0.354], [9.272, 7.223, 2.508], [7.132, 8.215, 7.716], [4.99, 8.834, 10.255], [7.097, 4.143, 10.625], [6.167, 3.184, 7.065], [3.458, 0.886, 11.473], [1.619, 1.089, 4.652], [0.354, 10.46, 6.116], [10.87, 5.872, 6.951], [4.491, 0.746, 4.287], [2.104, 2.752, 9.644], [7.084, 8.256, 0.981], [10.787, 0.56, 8.142], [8.148, 6.252, 5.983], [2.117, 9.297, 8.149], [7.297, 5.026, 8.128], [7.382, 7.192, 10.015], [9.089, 3.625, 6.525], [8.111, 2.126, 8.704]]}}, "run_times": ["melt and quench on the learned potential PET-MAD-S 1.6 (with VASP's single points, to correct its pressure), 6 runs (100 to 101 atoms): 10,911 to 14,157 s each on 4 vCPUs (AMD EPYC, Intel Xeon).", "r²SCAN+rVV10 relaxation in VASP, 6 runs (100 to 101 atoms): 651 to 1,829 s each on 16 vCPUs (AMD EPYC, Intel Xeon).", "r²SCAN response to a field in VASP, with no result, 2 runs: 6,465 to 8,384 s each on 16 vCPUs (AMD EPYC).", "r²SCAN+rVV10 elastic constants in VASP, 6 runs (100 to 101 atoms): 1,032 to 2,048 s each on 16 vCPUs (AMD EPYC, Intel Xeon).", "HSE06 levels in VASP, 4 runs (100 to 101 atoms): 288 to 379 s each on 16 vCPUs (AMD EPYC, Intel Xeon).", "r²SCAN optical spectrum in VASP, 4 runs (100 to 101 atoms): 1,030 to 1,299 s each on 16 vCPUs (AMD EPYC).", "r²SCAN response to a field in VASP, 2 runs (101 atoms): 1,422 to 8,030 s each on 16 vCPUs (AMD EPYC, Intel Xeon).", "r²SCAN response to a field in VASP (again, by damped steps, as the Born charges had missed their sum rule), with no result: 6,244 s on 16 vCPUs (Intel Xeon).", "r²SCAN response to a field in VASP (again, by damped steps, as the Born charges had missed their sum rule) (101 atoms): 3,561 s on 16 vCPUs (Intel Xeon).", "r²SCAN+rVV10 force constants in VASP (101 atoms): 770 s on 16 vCPUs (Intel Xeon)."]}